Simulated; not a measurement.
{"property": "adsorption energy", "adsorbate": "RuO4", "adsorbate_name": "ruthenium tetroxide", "adsorbate_formula": "O4Ru", "surface": "bare bixbyite Y₂O₃(111)", "series": ["Adsorption of compounds of Ru on bare bixbyite Y₂O₃(111), changing the ligands", "Adsorption of RuO4 on bare oxides, changing the oxide", "Adsorption of RuO4 on bixbyite Y₂O₃(111), changing how the surface is ended"], "definition": "The energy of the slab with one adsorbate, less those of the relaxed clean slab and the free adsorbate, so that a negative one means binding. It has no zero-point, thermal or spin–orbit term.", "method": "Plane-wave PAW DFT, with a dipole correction and Gaussian smearing of 0.01 eV, extrapolated to none. r²SCAN+rVV10 relaxed the slabs at a cutoff of 570 eV with the Γ point. rev-vdW-DF2, RPBE-D3 and HSE06-D3 are self-consistent single points on those structures, at 510 eV. D3 is the dftd3 library's, with zero damping for RPBE and Becke–Johnson damping for HSE06. The free adsorbate is in a box, at Γ. The DFT code's cutoffs are the middle of a smooth edge, and its single points have its search for lower electronic states. Its runs with the adsorbate are spin-polarised, with a free moment. This state may have a partly filled band, so it and the clean slab also had single points with a Γ-centred 3×3 mesh. Those move its energy in r²SCAN+rVV10 only by 0.01 eV (1% of the first value), and the first mesh's values are kept.", "slab": "The slab was cut from the bulk crystal, with 3 trilayers, of which the lowest is held. Its back is bare and relaxed. Its cell has 72 O and 48 Y, and one adsorbate on one side, which is 0.52 per nm².", "search": "The learned potential PET-MAD with D3 and another learned potential proposed poses from 208 starts and 48 further moves. DFT took a few steps in 10 trials, and went on to relax 4. The search was for the whole molecule, and didn't look for its reactions, whose products may lie much lower. Starts were put in contact, so a barrier may lie between the gas and a structure here.", "known_errors": "Against 25 measured energies of small molecules on bare MgO, TiO₂ and ZnO, r²SCAN+rVV10 passed our check. It missed them by 0.12 eV on average (20% of their mean), always binding too strongly, and changes between like cases by 0.08 eV (23%). The other methods' errors in the energies were 9% in rev-vdW-DF2, 17% in RPBE-D3, 24% in HSE06-D3 and 19% in ωB97M-V. None of those adsorbates had Ru, so this case counts as unchecked. In 76 adsorptions of molecules on silicon and, less often, its oxide and nitride, mostly weak ones, the mean differences from our values corrected to CCSD(T) were 8% (0.05 eV) for r²SCAN+rVV10, 10% for rev-vdW-DF2, 12% for ωB97M-V, 15% for RPBE-D3 and 17% for HSE06-D3. In 70 random cases, two searches that were at least as thorough as this one differed by over 0.05 eV in five (by up to 1.2 eV, or about 50%), and in a sixth only one of them found a minimum with the molecule whole. So a lower structure is missed in a few per cent or more. In 25 cases, 1.3 to 2 times the area moved the energy by 0.02 eV on average (1%), and 0.19 at most. In 27 cases on nine crystalline faces, a slab half as thick again moved it by 0.01 eV on average (1%) and 0.08 at most, but on rutile TiO₂(110) the thickness moved it by up to 0.3 eV (12%).", "doubts": ["Some of these results are doubtful; see the notes after them."], "adsorption_energy_eV": {"r²SCAN+rVV10": -1.63, "rev-vdW-DF2": -1.41, "RPBE-D3": -1.41, "HSE06-D3": -1.34}, "agreement": "The 4 functionals agree on the sign. They span 0.29 eV, or 18% of r²SCAN+rVV10's value.", "log10_of_the_desorption_rate_per_s": {"about": "Only an estimate, which takes the binding energy for the barrier. Its prefactor of 1e16 per second is assumed, and could be off by two or three powers of ten. Each 0.1 eV of error in the energy is about another, and r²SCAN+rVV10 mostly binds too strongly, so the true rate is probably higher, and may lie outside the range. A reaction may come first.", "150 °C": {"r²SCAN+rVV10": -3, "range_over_the_functionals": [-3, 0]}, "300 °C": {"r²SCAN+rVV10": 2, "range_over_the_functionals": [2, 4]}}, "in_r²SCAN+rVV10": {"geometry": {"about": "A bond here is a distance within 0.4 Å of the sum of two covalent radii, or 0.3 Å with H.", "binding": "3 of its O are each bonded to 1 Y of the surface.", "bonds_to_the_surface": {"adsorbate O (which had bonds to 1 Ru) to surface Y (which had bonds to 5 O)": {"ang": [2.41, 2.44, 2.45], "bond_index_ICOBI": [0.28, 0.27, 0.26]}}, "height_of_its_lowest_O_over_the_outermost_O_ang": 1.14, "its_most_changed_bonds_free_and_adsorbed_ang": {"Ru–O": [[1.682, 1.734], [1.682, 1.729], [1.682, 1.727], [1.682, 1.683]]}, "largest_move_in_the_slab_but_for_H_ang": {"O": 0.11}, "shortest_distance_to_its_periodic_images_ang": 12.15}, "parts_of_the_energy_eV": {"straining_the_slab": 0.28, "straining_the_adsorbate": 0.18, "joining_the_two_in_those_shapes": -2.09}, "rVV10's_term_within_the_whole_eV": -0.31, "bader_charges_e": {"net_on_the_adsorbate's_atoms": -0.76, "at_its_closest_bonds_before_and_after": {"adsorbate O (which had bonds to 1 Ru)": [-0.61, -0.83], "surface Y (which had bonds to 5 O)": [2.17, 2.21]}}, "dipole_of_the_free_adsorbate_debye": 0.0, "shift_of_the_vacuum_level_on_adsorption_eV": 0.43, "moments_muB": {"free_adsorbate": 0.0, "clean_slab": 0.0, "slab_with_the_adsorbate": 1.44, "of_which_on_the_adsorbate_by_hirshfeld": 0.74, "largest_on_an_atom_of_the_slab": {"O": 0.12}}, "vibrations": {"about": "Harmonic and unscaled. The slab is fixed but for atoms bonded to the adsorbate (unless 6.5 or more times as heavy as their partner), so some modes are partly the slab's. The zero-point change is with all of it fixed. The adsorbed list has only modes with over 12% of their kinetic energy on the adsorbate. Modes against the surface are rough, and those under 100 cm⁻¹ aren't listed.", "free_per_cm": [987, 986, 986, 966, 363, 363, 363, 336, 336], "adsorbed_per_cm": [963, 881, 867, 822, 363, 330, 302, 278, 249, 247, 143, 121], "change_of_zero_point_energy_on_adsorption_eV": -0.01}, "other_relaxed_structures": [{"binding": "2 of its O are each bonded to 1 Y of the surface; its Ru is bonded to 1 O of the surface.", "closest_bonds": ["adsorbate O (which had bonds to 1 Ru) to surface Y (which had bonds to 5 O), 2.39 Å", "adsorbate O (which had bonds to 1 Ru) to surface Y (which had bonds to 5 O), 2.42 Å"], "moment_muB": 0.0, "energy_from_the_same_zero_eV": -1.61}, {"binding": "3 of its O are each bonded to 1 Y of the surface; its Ru is bonded to 1 O of the surface.", "closest_bonds": ["adsorbate O (which had bonds to 1 Ru) to surface Y (which had bonds to 5 O), 2.42 Å", "adsorbate O (which had bonds to 1 Ru) to surface Y (which had bonds to 5 O), 2.48 Å"], "moment_muB": 0.0, "energy_from_the_same_zero_eV": -1.43}], "structure": {"about": "In Å, from the slab's nearest atom, with z along the outward normal.", "cell_ang": [[14.966, 0.0, 0.0], [-7.483, 12.961, 0.0], [0.0, 0.0, 25.0]], "adsorbate": ["Ru -1.93 1.04 2.96", "O -1.85 0.94 4.64", "O -1.77 2.68 2.45", "O -0.63 0.08 2.32", "O -3.43 0.44 2.35"], "nearest_atoms_of_the_slab": ["Y 0.00 0.00 0.00", "Y -2.23 3.52 0.20", "Y -4.04 0.56 -0.02", "O -4.17 2.67 0.64", "O -1.88 1.22 -0.25", "O 1.88 -0.94 0.65", "O -4.17 -1.67 -0.22", "O -0.50 -2.22 -0.20", "O -2.35 5.70 0.70", "O -0.16 4.21 -0.46", "O 1.45 1.63 -0.59"]}}, "orbital_levels_from_the_vacuum_eV": {"about": "A thin slab's edges differ from a thick crystal's, and may be those of either face. An empty level within 1.2 eV of the vacuum is left out.", "r²SCAN+rVV10": {"clean_slab_over_the_whole_zone": {"highest_filled": -5.7, "lowest_empty": -2.19}, "free_adsorbate": {"highest_filled": -9.23, "lowest_empty": -5.73}, "with_the_adsorbate_on_the_mesh": {"highest_filled": -6.11, "lowest_empty": -6.11, "shares_of_those_on_the_adsorbate": [0.9, 0.0]}}, "HSE06": {"clean_slab_over_the_whole_zone": {"highest_filled": -6.37, "lowest_empty": -1.99}, "free_adsorbate": {"highest_filled": -10.05, "lowest_empty": -5.56}, "with_the_adsorbate_on_the_mesh": {"highest_filled": -6.79, "lowest_empty": -6.67, "shares_of_those_on_the_adsorbate": [0.0, 0.0]}}}, "notes_on_the_results": {"doubts": ["In rev-vdW-DF2 and RPBE, the slab with the adsorbate ended with another spin than that in which it was relaxed.", "In HSE06, the DFT code gave the warning gap_may_close for the slab with the adsorbate.", "With the adsorbate the slab has little or no gap in r²SCAN+rVV10, so the energy may depend more than usual on the cell, the mesh and the functional."]}, "runs_below": "They are those on the slab with its adsorbate, and any that ran out of memory. The references' had like inputs, and are left out with their warnings. The first steps were stopped after six on purpose, which the DFT code can call a failure.", "run_times": ["relaxations with a learned potential, and not DFT (125 atoms): 14 s on one shared H100.", "search for poses with the learned potential PET-MAD-S 1.6.0 and D3 (125 atoms): 852 s on 16 vCPUs (Intel Xeon).", "r²SCAN+rVV10 first steps from several poses in the DFT code, 3 runs (125 atoms): 194 to 637 s each on 8 vCPUs (AMD EPYC).", "r²SCAN+rVV10 relaxation (125 atoms): 69 s on 8 vCPUs (AMD EPYC).", "r²SCAN+rVV10 forces at displaced structures, for vibrations, in the DFT code (125 atoms): 1,764 s on 8 vCPUs (AMD EPYC).", "run in the DFT code that needed more memory, 8 runs: 156 to 374 s each on 8 vCPUs (AMD EPYC, Intel Xeon).", "r²SCAN+rVV10 single point, 6 runs (125 atoms): 334 to 838 s each on 16 vCPUs (AMD EPYC, Intel Xeon).", "r²SCAN+rVV10 relaxation (125 atoms): 146 s on 16 vCPUs (AMD EPYC).", "rev-vdW-DF2 and RPBE single points (125 atoms): 489 s on 8 vCPUs (AMD EPYC).", "HSE06 single point (125 atoms): 2,857 s on 16 vCPUs (Intel Xeon).", "r²SCAN+rVV10 forces at displaced structures, for vibrations, in the DFT code (125 atoms): 4,492 s on 16 vCPUs (Intel Xeon).", "r²SCAN+rVV10 single point (125 atoms): 1,480 s on 32 vCPUs (Intel Xeon)."]}